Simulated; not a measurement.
{"formula": "Zr2InN", "space_group": "P6_3/mmc", "property": "dilute substitutional solute", "of": {"solute": "Ag"}, "method": {"name": "r²SCAN supercell, relaxed in a fixed cell and corrected for its strain", "program": "dft", "known_error": "In pure non-magnetic metals, plain r²SCAN missed 22 measured heats of solution by 0.13 eV on average and up to 0.5, 32 changes of volume by 0.6 Å³ and up to 3.8, with transition metals' the worst, and 18 bindings with a vacancy by 0.07 eV and up to 0.2, and all three heats at saturation were 0.3 to 0.7 eV too high; no compound was checked."}, "notes": ["One atom of Ag took the place of one of In or Zr or N in a supercell of 72 atoms that repeats every 9.9 Å, and the atoms were relaxed in the fixed cell. Each of three unlike sites was calculated."], "values": {"replaces": "In", "heat_of_solution_from_its_element_eV": 0.35, "chemical_potential_of_the_replaced_atom_for_that_heat_from_its_element_eV": -0.57, "heat_of_solution_at_saturation_eV": 0.35, "change_of_volume_Å3_per_solute_atom": -0.9}, "structure": {"cell": {"a": 3.29, "c": 14.915}, "sites": [["Zr", "4f", "1/3", "2/3", 0.5839], ["In", "2c", "1/3", "2/3", 0.25], ["N", "2a", 0, 0, 0]], "relaxed_in": "r²SCAN", "starting_structure": "a calculated one from the Materials Project"}, "ground_state": {"method": "r²SCAN", "program": "dft", "energy_above_hull_meV_per_atom": 0, "magnetic_order": "none"}, "notes_on_the_results": {"notes": ["Its heat of solution on In is 0.35 eV, counted from fcc Ag (space group Fm-3m). That is for the growth of the host that favours the solute most, with a chemical potential, counted from the element at 0 K, of −0.57 eV for In, in equilibrium with solid InZr₄N₃ from OQMD and solid Zr₃InN (structure by analogy). The heat would be 2.01 eV on Zr and 3.94 eV on N, in the growth that favours each. So those differences needn't be site preferences. The Ag prefers the site of In to that of Zr by 2.00 eV where the host is grown poorest in In, the site of In to that of Zr by 1.31 eV where it is poorest in Zr, and the site of In to that of Zr by 1.90 eV where it is poorest in N. None of the compounds of Ag that were calculated would form first in that growth, so the heat at saturation is the same. The higher the heat at saturation, the less dissolves.", "With the Ag on In, relaxing moves the nearest atoms: 6 Zr by under 0.01 Å; 6 In by 0.06 Å inwards. The Ag stays on the site, and as nearest neighbours has 6 Zr at 3.12 Å and 6 In at 3.23 Å. By the cell's stress and the host's bulk modulus, each atom of Ag would shrink the crystal by 0.9 Å³, or 5% of a mean atom's volume. The Ag has next to no moment.", "On Zr the Ag would change the volume by +2.4 Å³, ends 0.59 Å off the site, and has 3 In at 2.77 Å, 3 N at 2.77 Å and 6 Zr at 3.31 Å. On N it would change the volume by +25.1 Å³, and has 6 Zr at 2.56 Å.", "No site between the atoms was calculated. Each cell was relaxed again after the Ag had been pushed 0.3 Å off its place, so that no symmetry could hold it. That gained no more than 0.02 eV. A lower form may still have been missed. Zero-point motion and the entropy of vibrations are left out."]}, "run_times": {"this_property": ["Choice of a supercell: 2 s on 16 vCPUs (AMD EPYC).", "r²SCAN single point, 3 runs (8 atoms, 1,296 k-points): 12 to 18 s each on 4 vCPUs (AMD EPYC), summing to 43 s.", "r²SCAN single point, 6 runs (72 atoms): from 49 s (18 k-points, spin-polarised) to 2.5 min (144 k-points) on 16 vCPUs (AMD EPYC), summing to 9.6 min.", "r²SCAN relaxation in a fixed cell, 9 runs (72 atoms, 18 k-points): from 44 s to 2.7 min (both of those: 6 steps) on 16 vCPUs (AMD EPYC), summing to 12 min.", "Together these used 5.8 vCPU-hours.", "Its runs, timed or not, include those on the perfect crystal, but not any shared ones behind its elements' energies and its competing phases."]}}